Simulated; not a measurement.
{"formula": "SrPmAl3O7", "space_group": "Cmm2", "property": "relaxed structure and formation energy", "method": {"name": "r²SCAN", "program": "our DFT code", "known_error": "On compounds of trivalent lanthanides with 4f in the core in our tests, it missed measured volumes by 1.5% and five formation enthalpies by 0.1 eV per atom on average. Its competing phases and elements may have used any of our builds. Put on one zero, their energies agreed within 0.13 meV per atom in nine of ten, but about one magnetic run in fifty ended in another state."}, "notes": ["A learned potential took the relaxation's first steps, and DFT finished it. No distortion of lower symmetry was looked for, except any that an order of spins or orbitals brings, so the crystal may be unstable against one.", "The hull is built from a list of measured and predicted phases of these elements, in the same method. Most of those were relaxed by a learned potential and then loosely by DFT, which in a few left the potential's cell as it was.", "The density takes Pm's mass number as 145.", "A label such as Al1 counts that element's sites, in the structure's order.", "The formation energy is relative to fcc Sr (ferromagnetic in r²SCAN, unlike the real metal; the moments lower that metal by about 8 meV per Sr atom), double hcp Pm, fcc Al and O₂ molecules.", "Our list of phases has no other structure of this formula, so none was compared.", "Pm is calculated as trivalent, with its 4f electrons held in the core, so their moment and levels are left out. Its PAW file is pslibrary's, regenerated with an added f projector that was set by agreement with VASP.", "Holding 4f in the core leaves false steps in formation energy from one lanthanide to the next. In our tests against measurement, and relative to La₂O₃, the sesquioxides in plain r²SCAN are bound too weakly by 0.4 eV for each Pr, 0.25 for Nd and 0.1 for Sm, and too strongly by up to 0.1 for Tb to Er and 0.2 for Tm. Gd's and Lu's, with 4f in the valence, are 0.15 and 0.2 too weak on that scale. The steps are smaller in alloys. The energy above the hull mostly cancels these steps. A frozen 4f shell overstates the lanthanides' contraction. In our r²SCAN tests against measured cells, insulators' volumes were typically 2% too large with Pr or Nd and 1 to 2% too small with Dy to Tm, against 0.5% too large with Y, La or Lu.", "Promethium has no stable isotope, so this crystal is radioactive.", "The gap in r²SCAN is usually too narrow, but the 4f levels that are left out, above all Pr's and Tb's, can really lie inside a wide gap, and make the real one narrower still."], "structure": {"cell": {"a": 11.063, "b": 11.105, "c": 5.171}, "sites": [["Sr", "4e", 0, 0.1608, 0], ["Pm", "4d", 0.3386, 0, 0.0217], ["Al", "4c", 0.25, 0.25, 0.506], ["Al", "4d", 0.1461, 0, 0.4703], ["Al", "4e", 0, 0.3586, 0.549], ["O", "2a", 0, 0, 0.3504], ["O", "2b", 0, 0.5, 0.702], ["O", "4d", 0.1544, 0, 0.8033], ["O", "4e", 0, 0.3702, 0.2136], ["O", "8f", 0.1262, 0.2919, 0.6972], ["O", "8f", 0.2167, 0.1231, 0.3115]], "relaxed_in": "r²SCAN", "before_relaxation": {"source": "a guess, made by putting other elements into another crystal's structure, and relaxing or resizing it with learned potentials", "space_group": "Cmm2", "cell": {"a": 11.042, "b": 11.081, "c": 5.177}, "sites": [["Sr", "4e", 0, 0.1612, 0], ["Pm", "4d", 0.3386, 0, 0.025], ["Al", "4c", 0.25, 0.25, 0.5062], ["Al", "4d", 0.1464, 0, 0.4714], ["Al", "4e", 0, 0.3592, 0.5501], ["O", "2a", 0, 0, 0.3501], ["O", "2b", 0, 0.5, 0.7058], ["O", "4d", 0.1558, 0, 0.8042], ["O", "4e", 0, 0.3709, 0.2144], ["O", "8f", 0.1259, 0.2911, 0.6975], ["O", "8f", 0.2174, 0.1229, 0.3118]]}}, "values": {"formation_energy_eV_per_atom": -3.429, "energy_above_hull_meV_per_atom": 7, "band_gap_eV": 4.97, "gap_is_direct": false, "least_direct_gap_eV": 5.2, "density_g_per_cm3": 4.45, "volume_Å3_per_atom": 13.23, "magnetic_order_without_4f_moments": "none", "dimensions_of_bonding": 3, "is_polar": true, "nearest_neighbours_Å": {"Al–O": 1.72, "Pm–O": 2.33, "Sr–O": 2.54}, "neighbours": {"Sr": "8 O at 2.54 to 2.92 Å", "Pm": "8 O (6 at 2.33 to 2.50 and 2 at 2.88 Å)", "Al1, Al2 and Al3": "4 O at 1.72 to 1.78 Å [AlO₄ tetrahedron, angles 100 to 118°]", "O1": "2 Al at 1.73 Å (138° apart) and 2 Sr at 2.54 Å", "O2": "2 Al at 1.76 Å (127° apart) and 2 Pm at 2.43 Å", "O3": "1 Al at 1.72 Å, 1 Pm at 2.33 Å and 2 Sr at 2.67 Å", "O4": "1 Al at 1.74 Å, 2 Pm at 2.50 Å and 1 Sr at 2.57 Å", "O5": "2 Al at 1.75 and 1.76 Å (119° apart), 1 Sr at 2.55 Å and 1 Pm at 2.88 Å", "O6": "2 Al at 1.77 and 1.78 Å (116° apart), 1 Pm at 2.44 Å and 1 Sr at 2.92 Å"}, "shortest_distances_of_other_pairs_Å": {"Al–Al": 3.01, "Pm–Al": 3.15, "Sr–Al": 3.2, "Pm–Pm": 3.57, "Sr–Sr": 3.57}, "lowest_mixture_of_other_formulas": [{"formula": "SrAl2O4", "space_group": "P2_1", "share_of_atoms": 0.583, "formation_energy_eV_per_atom": -3.323, "structure_is_from": "the Materials Project"}, {"formula": "PmAlO3", "space_group": "Pnma", "share_of_atoms": 0.417, "formation_energy_eV_per_atom": -3.594, "structure_is_by_analogy": true}], "energy_above_that_mixture_meV_per_atom": 7}, "notes_on_the_results": {"notes": ["Through its 8 O, Sr shares a face with 1 Sr, edges with 4 Pm and 3 Al, and corners with 7 Al. Through its 8 O, Pm shares a face with 1 Pm, edges with 4 Sr and 3 Al, and corners with 7 Al. Through its 4 O, Al1 shares corners with 4 Sr, 4 Pm and 4 Al (Al–O–Al 116 to 119°). Through its 4 O, Al2 shares edges with 2 Sr and 1 Pm, and corners with 2 Sr, 1 Pm and 3 Al (Al–O–Al 116 to 138°). Through its 4 O, Al3 shares edges with 1 Sr and 2 Pm, and corners with 1 Sr, 2 Pm and 3 Al (Al–O–Al 119 to 127°).", "The relaxed crystal is itself among the listed phases, one built by analogy with a form of SrSmAl₃O₇.", "No moments survive from a start with parallel spins.", "The band gap is indirect, from the zone-boundary point k = (0, 1, 0.5) to Γ. The least direct gap lies at Γ. Here k is in the reciprocal axes of the conventional cell."]}, "run_times": {"relaxation_and_ground_state": ["The learned potential PET-OMat, first guess at the structure, which DFT may not use (24 atoms): 8 s on 4 vCPUs (Intel Xeon).", "Our DFT code, r²SCAN single point (24 atoms, 24 k-points, spin-polarised): 27 s on 4 vCPUs (Intel Xeon).", "Our DFT code, r²SCAN single point (24 atoms, 128 k-points): 21 s on 16 vCPUs (Intel Xeon).", "Our DFT code, r²SCAN relaxation (24 atoms, 24 k-points, 5 steps): 28 s on 4 vCPUs (Intel Xeon).", "Our DFT code, r²SCAN single point with band energies, 2 runs (24 atoms, 24 k-points): 5 s (bands at 27 k-points) and 18 s (bands at 53 k-points) on 16 vCPUs.", "Together these used 16 vCPU-minutes."]}}